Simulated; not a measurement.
{"series": "CH2C(CH2)NC* → CH2CCH2* + CN* on δ-Ni₂Si(100)", "what_changes": "the layer that covers the face", "about": "These values are gathered from the members' own records, and the series may have further members that aren't given here. A pair of members is compared in the methods that have both. The methods disagree on it if two put it in opposite orders, each by more than any stated margin, and it's otherwise too close to tell if one is within that margin. Signs are counted likewise. A percentage is null where the mean size is within the margin. Agreement between methods doesn't show that they're right.", "quantities": [{"quantity": "the top above the reactants, in eV", "methods_and_checks": ["Plane-wave PAW DFT. rev-vdW-DF2 made the structures and vibrations, from starts that learned potentials proposed, and r²SCAN+rVV10, optB88-vdW and RPBE are single points on those structures. optB88-vdW is close kin to rev-vdW-DF2, so their agreement shows little. RPBE has no dispersion, so it binds large fragments too weakly, to the slab and to each other. A star marks what is adsorbed. Energies are electronic, with no zero-point energy unless they say so. PET-MAD ran with D3 dispersion. A covered cell keeps its whole layer, and no barrier to getting through that is counted. Against 15 barriers of small molecules on Ru, Rh, Ir and NiAl, derived from measurements (three are those of functionals that match molecular beams, one of them RPBE), the mean absolute error was 0.41 eV (46% of the mean size) in rev-vdW-DF2, 0.50 (55%) in r²SCAN+rVV10, 0.35 (39%) in optB88-vdW and 0.16 (18%) in RPBE. On average rev-vdW-DF2 put the 7 from the gas 0.56 eV (77%) too low, the 5 splittings on the surface 0.29 eV (31%) too low and the 3 recombinations 0.28 eV (22%) too high. In rev-vdW-DF2, 29 differences between them of over 0.2 eV (0.87 on average) were 58% off, and 86% had the right sign. So rev-vdW-DF2 missed our pass mark (0.2 eV and 25%, with differences under 50% off and 85% right in sign). RPBE met it. Trends between faces are barely tested. No measured case had a halogen, a precursor or a large ligand, or was on Mo or a silicide. That check is of clean faces. Among spectators only two values were checked, water's binding among O on Ru and CO's barrier to burning among O on Rh (with 0.44 of a layer, against the measured 0.5), and the mean absolute error was 0.18 eV (20% of the mean size) in rev-vdW-DF2, 0.33 (37%) in r²SCAN+rVV10, 0.18 (21%) in optB88-vdW and 0.27 (30%) in RPBE. These are too few for a pass."], "members": [{"member": "none", "rev-vdW-DF2": 1.39, "r²SCAN+rVV10": 1.46, "optB88-vdW": 1.32, "RPBE": 1.3}, {"member": "Si*, 8 in the cell, or 7.6 a nm²", "note": "Its own record lists doubts.", "rev-vdW-DF2": 1.34, "r²SCAN+rVV10": 1.26, "optB88-vdW": 1.32, "RPBE": 1.27}, {"member": "SiCl*, 9 in the cell, or 8.6 a nm²", "note": "Its own record lists doubts. ", "rev-vdW-DF2": 1.42, "r²SCAN+rVV10": 1.62, "optB88-vdW": 1.54, "RPBE": 2.43}], "agreement": {"margin": 0.05, "all methods but RPBE": {"on_each_member's_sign": {"agree": 3, "disagree": 0}, "on_each_pair's_order": {"agree": 1, "disagree": 0, "too_close_to_tell": 2}}, "all methods": {"on_each_member's_sign": {"agree": 3, "disagree": 0}, "on_each_pair's_order": {"agree": 1, "disagree": 0, "too_close_to_tell": 2}}, "r²SCAN+rVV10 against rev-vdW-DF2": {"on_each_member's_sign": {"agree": 3, "disagree": 0}, "on_each_pair's_order": {"agree": 1, "disagree": 0, "too_close_to_tell": 2}, "mean_difference": 0.0633, "mean_absolute_difference_as_percent_of_the_mean_size": 8.4, "mean_absolute_difference_in_changes_between_members_as_percent_of_their_mean_size": 350.0}, "optB88-vdW against rev-vdW-DF2": {"on_each_member's_sign": {"agree": 3, "disagree": 0}, "on_each_pair's_order": {"agree": 1, "disagree": 0, "too_close_to_tell": 2}, "mean_difference": 0.01, "mean_absolute_difference_as_percent_of_the_mean_size": 5.1, "mean_absolute_difference_in_changes_between_members_as_percent_of_their_mean_size": 237.5}, "RPBE against rev-vdW-DF2": {"on_each_member's_sign": {"agree": 3, "disagree": 0}, "on_each_pair's_order": {"agree": 1, "disagree": 0, "too_close_to_tell": 2}, "mean_difference": 0.283, "mean_absolute_difference_as_percent_of_the_mean_size": 28.2, "mean_absolute_difference_in_changes_between_members_as_percent_of_their_mean_size": 1375.0}}}]}